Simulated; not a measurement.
{"step": "B2* → 2 B*", "face": "NiAl(110)", "about": "Part of a survey of atoms and small clusters of C, B, Si and P, some with N or O, which a precursor or co-reactant might leave in the thermal atomic layer deposition of NiAl on itself. The slab was cut from the crystal at rev-vdW-DF2's lattice (a = 2.881 Å), and is 6.2 Å thick, with its lowest 50% of atoms held and Al and Ni outermost. In rev-vdW-DF2 it had the lowest surface energy of 8 endings of 5 low-index faces that aren't polar, each in its smallest cell, at chemical potentials midway between those of the film's equilibria with its two neighbouring solids. In rev-vdW-DF2's tests of this slab with Cl, CO and an adatom, a finer k-mesh than the energies' moved an energy of adsorption by up to 0.02 eV (1.2%), a wider cell (where the site was the same) by 0.01 eV (1.1%), and more held layers by 0.04 eV (2.9%), where the percentages are of those energies' mean size.", "method": "Plane-wave PAW DFT in our DFT code. rev-vdW-DF2 made the structures and vibrations, from starts that learned potentials proposed, and r²SCAN+rVV10, optB88-vdW and RPBE are single points on those structures. optB88-vdW is close kin to rev-vdW-DF2, so their agreement shows little, and RPBE has no dispersion, so it binds large fragments too weakly. A star marks what is adsorbed. Each fragment is alone in its cell on a clean face, where a film that grows is crowded and rough. Energies are electronic, with no zero-point energy unless they say so. The slab is Al32Ni32, with its lowest 32 atoms held, in a cell of 0.94 nm² by 20 Å, with a dipole correction. Its k-mesh is 2×2 shifted for structures and 3×3 for energies, which are extrapolated from a Gaussian smearing of 0.2 eV. Each energy had a search for lower electronic states. rev-vdW-DF2's also tested for a magnet, and the other methods have spin only where it found one. Wavenumbers are with the slab held still, so by the reduced mass the stretch of a bond to one of its atoms is too low, by up to about half where that atom is much the lighter. Reactants and products are each at their lowest found, and apart, from runs that aren't among those timed here. Atoms count as bonded within 1.22 times the sum of their covalent radii plus 0.1 Å, and hollows of different stacking aren't told apart.", "search": "The learned potential PET-MAD began 18 scans and 40 guesses with the bonds half made, and refined the lowest, which it also tried at 24 other places. Another learned potential climbed from 32 copies of the lowest tops. DFT tried 1 of the lowest paths, and a lower one may exist. Moves between sites and conformers are taken to be faster than the step. One calculator jumped between all these structures, which is the likely cause of any warning on its trajectory's energy.", "known_errors": ["Against 15 barriers of small molecules on Ru, Rh, Ir and NiAl, derived from measurements (three are those of functionals that match molecular beams, one of them RPBE), the mean absolute error was 0.41 eV (46% of the mean size) in rev-vdW-DF2, 0.50 (55%) in r²SCAN+rVV10, 0.35 (39%) in optB88-vdW and 0.16 (18%) in RPBE. On average rev-vdW-DF2 put the 7 from the gas 0.56 eV (77%) too low, the 5 splittings on the surface 0.29 eV (31%) too low and the 3 recombinations 0.28 eV (22%) too high. In rev-vdW-DF2, 29 differences between them of over 0.2 eV (0.87 on average) were 58% off, and 86% had the right sign. So rev-vdW-DF2 missed our pass mark (0.2 eV and 25%, with differences under 50% off and 85% right in sign). RPBE met it. Trends between faces are barely tested. No measured case had a halogen, a precursor or a large ligand, or was on Mo or a silicide.", "No measured case had B, Si, P, a bare cluster or a C–C scission, and the error in an energy of formation grows with each atom.", "A random 162 steps were searched again on PET-MAD alone, about three times as hard and from another seed. In rev-vdW-DF2 its top was over 0.1 eV lower (about 14% of a typical barrier) in 24, and that much higher in 11. Only 10 of the lower ones were converged saddles that lead to the products, and those were at most 0.5 eV lower.", "As a test of the program alone, VASP made r²SCAN+rVV10 single points on the same structures for 1099 steps of smaller fragments without spin. Its barriers differed from our DFT code's by a mean 0.004 eV (0.6% of their mean size), and by at most 0.03."], "outcome": "The top is a saddle that was converged on DFT's forces, with a negative curvature along its mode. DFT relaxations from its two sides gave the structures before and after it. Those could stop at 0.05 eV/Å, so either may be a shelf and no true minimum.", "top_above_the_reactants_eV": {"rev-vdW-DF2": 1.02, "r²SCAN+rVV10": 1.17, "optB88-vdW": 1.01, "RPBE": 0.92, "range": "0.25 eV, 24% of their mean size (0.16 eV without RPBE)"}, "reaction_energy_eV": {"rev-vdW-DF2": 0.02, "r²SCAN+rVV10": -0.11, "optB88-vdW": 0.02, "RPBE": 0.01, "range": "0.13 eV, of values near zero (0.13 eV without RPBE)", "signs": "too near zero to tell"}, "rates": {"about": "By transition-state theory, at kT/h over the highest in free energy of the top and the two sides, with no tunnelling, diffusion or count of equivalent paths. Where two fragments meet, a constant is per site, and is to be multiplied by both coverages. The adsorbate's atoms vibrate harmonically on a rigid slab, with imaginary modes and those under 50 cm⁻¹ raised to that, which understates the entropy of what is loosely bound.", "°C": [200, 300, 400], "forward": {"rev-vdW-DF2_zero_point_change_to_the_top_eV": -0.03, "rev-vdW-DF2_prefactor_over_the_top_at_300_°C_per_s": "5.8e+12", "log10_rate_constant_per_s": {"rev-vdW-DF2": [2.2, 4.1, 5.4], "r²SCAN+rVV10": [0.6, 2.8, 4.3], "optB88-vdW": [2.3, 4.2, 5.5], "RPBE": [3.2, 4.9, 6.1], "range": [2.6, 2.1, 1.8], "range_without_RPBE": [1.7, 1.4, 1.2]}}, "backward": {"rev-vdW-DF2_zero_point_change_to_the_top_eV": -0.03, "rev-vdW-DF2_prefactor_over_the_top_at_300_°C_per_s": "7.9e+12", "log10_rate_constant_per_s": {"rev-vdW-DF2": [2.6, 4.4, 5.7], "r²SCAN+rVV10": [-0.4, 1.9, 3.6], "optB88-vdW": [2.7, 4.5, 5.8], "RPBE": [3.4, 5.1, 6.3], "range": [3.8, 3.2, 2.7], "range_without_RPBE": [3.1, 2.6, 2.2]}}}, "in_rev-vdW-DF2": {"apart": {"B2*": "B to 2 Al and 3 Ni; B to 3 Al and 2 Ni", "B*": "B to 3 Al and 2 Ni"}, "along_the_path": {"before": {"eV_against_the_top_on_the_structures_mesh": -0.96, "parting_B1–B2_Å": 1.68, "bonded": "B to 3 Al and 2 Ni; B to 2 Al and 3 Ni"}, "top": {"eV_against_the_top_on_the_structures_mesh": 0.0, "parting_B1–B2_Å": 2.53, "bonded": "B to 3 Al and 2 Ni; B to 3 Al and 3 Ni"}, "after": {"eV_against_the_top_on_the_structures_mesh": -0.72, "parting_B1–B2_Å": 3.63, "bonded": "B to 3 Al and 2 Ni; B to 2 Al and 5 Ni"}}, "at_the_top": {"bonds_to_the_slab_Å": {"B1–Ni(s)": [1.88, 1.88], "B1–Al(s)": [2.16, 2.19, 2.58], "B2–Ni(s)": [1.9, 1.9, 2.07], "B2–Al(s)": [2.16, 2.23, 2.42]}, "bader_charge_e": -1.98, "bader_charges_e": {"B1": -1.09, "B2": -0.89}, "work_function_eV": {"clean": 4.89, "with_it": 4.76}, "d_band_centre_of_the_bonded_atoms_when_clean_eV": -1.62, "largest_move_of_a_slab_atom_Å": 1.01, "wavenumbers_cm-1": "272 373 414 533 689 699", "structure_Å": "B1 0.00 0.00 0.60; B2 2.26 0.43 -0.46; Al(s) -0.05 -0.09 -1.98; Al(s) -1.74 1.16 0.07; Al(s) 1.48 -1.55 0.17; Ni(s) 1.09 1.53 0.55; Ni(s) -1.05 -1.40 -0.08; Al(s) 1.57 2.22 -1.94; Ni(s) 2.45 -0.16 -2.25; Al(s) 3.61 1.51 0.82; Ni(s) 3.85 -0.85 -0.13"}}, "doubts": ["Some of these results are doubtful; see the notes after them."], "notes_on_the_results": {"doubts": ["B2* moves an atom of the slab by 1.19 Å, so it doesn't simply lie on the face as that was cut.", "On a rigid slab the saddle has no imaginary mode, so its lowest one is left out of the rates.", "The top moves an atom of the slab by 1.01 Å, so it doesn't simply lie on the face as that was cut."]}, "run_times": ["a search for a fragment's poses with the learned potential PET-MAD (66 atoms): 102 s on 16 vCPUs (Intel Xeon).", "a search for a step's saddles with the learned potential PET-MAD (66 atoms): 390 s on 16 vCPUs (AMD EPYC).", "rev-vdW-DF2 search for a saddle and its ends in our DFT code, with the learned potential PET-MAD choosing the steps (66 atoms): 291 s on 16 vCPUs (AMD EPYC).", "rev-vdW-DF2 relaxation of a slab in our DFT code (64 atoms): 23 s on 16 vCPUs (AMD EPYC).", "rev-vdW-DF2 single point on a slab in our DFT code, with a search for lower electronic states, 3 runs (64 to 66 atoms): 11 to 122 s each on 16 vCPUs (AMD EPYC).", "r²SCAN+rVV10 single point on a slab in our DFT code, with a search for lower electronic states, 2 runs (64 to 66 atoms): 55 to 124 s each on 16 vCPUs (AMD EPYC, Intel Xeon).", "optB88-vdW single point on a slab in our DFT code, with a search for lower electronic states, 2 runs (64 to 66 atoms): 19 to 30 s each on 16 vCPUs (AMD EPYC).", "RPBE single point on a slab in our DFT code, with a search for lower electronic states, 2 runs (64 to 66 atoms): 16 to 43 s each on 16 vCPUs (AMD EPYC, Intel Xeon).", "searches for saddles and their ends with a learned potential, and not DFT (66 atoms): 16 s on one shared H100.", "rev-vdW-DF2 force constants of an adsorbate by finite differences in our DFT code (66 atoms): 216 s on 16 vCPUs (Intel Xeon)."]}